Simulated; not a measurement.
{"formula": "Tb5Ge3C", "space_group": "P6_3/mcm", "property": "plasma frequency and Fermi velocity", "method": {"name": "r²SCAN", "program": "Our DFT code and BoltzTraP2 26.3.1", "known_error": "In our tests on 28 metals, its plasma frequencies missed the measured ones by 13% in the median and were mostly too high, most of all in the magnets Fe and FeSn, at 1.7 and 2.6 times the measured."}, "notes": ["BoltzTraP2 interpolated the bands from 128 irreducible k-points. The sums over the Fermi surface are at 300 K, without spin–orbit coupling. The plasma frequency is Drude's, unscreened. All electrons are taken to have one mean free path λ, which isn't calculated. Correlations that make electrons heavier are left out.", "The remaining notes are on the crystal's structure and ground state.", "Tb is calculated as trivalent, with its 4f electrons held in the core, so their moment and levels are left out. Its PAW file is pslibrary's, regenerated with an added f projector that was set by agreement with VASP."], "structure": {"cell": {"a": 8.504, "c": 6.538}, "sites": [["Tb", "4d", "1/3", "2/3", 0], ["Tb", "6g", 0.2206, 0, 0.25], ["Ge", "6g", 0.5893, 0, 0.25], ["C", "2b", 0, 0, 0]], "relaxed_in": "r²SCAN", "starting_structure": "a calculated one from the Materials Project"}, "values": {"plasma_frequency_eV": 1.85, "rms_fermi_velocity_1e5_m_per_s": 1.98, "resistivity_times_mean_free_path_1e-16_ohm_m2": 32.3, "lowest_plasma_frequency_eV": 1.06, "highest_plasma_frequency_eV": 2.84, "resistivity_times_mean_free_path_along_best_axis_1e-16_ohm_m2": 15.2, "resistivity_times_mean_free_path_along_worst_axis_1e-16_ohm_m2": 73.7}, "ground_state": {"method": "r²SCAN", "program": "our DFT code", "energy_above_hull_meV_per_atom": 32, "magnetic_order_without_4f_moments": "none"}, "notes_on_the_results": {"notes": ["The plasma frequency is 1.06 eV in the ab plane and 2.84 along c, with a root mean square of 1.85. On their own k-mesh, these sums have 0.76 states per eV and atom at the Fermi level.", "The resistivity times λ is 73.7 × 10⁻¹⁶ Ω m² in the ab plane and 15.2 along c, with a harmonic mean of 32.3."]}, "run_times": {"this_property": ["Our DFT code, r²SCAN single point with band energies, 5 runs (18 atoms, 150 k-points): from 11 s (bands at 60 k-points) to 65 s (bands at 320 k-points) on 16 vCPUs (AMD EPYC), summing to 2.6 min.", "BoltzTraP2, band interpolation and Boltzmann transport, 3 runs (18 atoms): from 3 s (7 bands, 28 irreducible k-points) to 3 s (8 bands, 128 irreducible k-points) on 4 vCPUs (Intel Xeon), summing to 9 s.", "Together these used 42 vCPU-minutes."]}}